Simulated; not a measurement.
{"formula": "Sr3HfTi2O9", "space_group": "P-3m1", "property": "spin–orbit splittings at the band edges", "method": {"name": "r²SCAN with spin–orbit coupling", "program": "dft", "known_error": "In our tests on 11 semiconductors with no atom heavier than tellurium, r²SCAN's split-off energies were typically 5% under the measured ones (in Carrier and Wei, arXiv:cond-mat/0403409), while its gaps are usually too narrow, and its spin splittings have had only one test against measurement (Sakano et al., arXiv:1205.3005)."}, "notes": ["The bands, and so the gap, were made self-consistent with spin–orbit coupling, with no atom moved.", "The crystal has an inversion, which with time reversal keeps every level twofold, so no band's spins are split.", "The remaining notes are on the crystal's structure and ground state.", "The gap in r²SCAN is typically 20 to 30% too narrow, by our tests."], "values": {"r²SCAN_gap_without_the_coupling_eV": 2.69, "r²SCAN_gap_with_the_coupling_eV": 2.67, "valence_top_at": "A", "conduction_bottom_at": "Γ", "valence_spin_splitting_meV": 0, "valence_spin_splitting_coefficient_α_eV_Å": 0, "conduction_split_off_energy_eV": 0.057, "conduction_spin_splitting_meV": 0, "conduction_spin_splitting_coefficient_α_eV_Å": 0}, "structure": {"cell": {"a": 5.619, "c": 6.899}, "sites": [["Sr", "1a", 0, 0, 0], ["Sr", "2d", "1/3", "2/3", 0.3245], ["Hf", "1b", 0, 0, 0.5], ["Ti", "2d", "1/3", "2/3", 0.8375], ["O", "3e", 0.5, 0, 0], ["O", "6i", 0.171, 0.829, 0.674]], "relaxed_in": "r²SCAN", "starting_structure": "a calculated one from the Alexandria database"}, "ground_state": {"method": "r²SCAN", "program": "dft", "energy_above_hull_meV_per_atom": 18, "magnetic_order": "none"}, "notes_on_the_results": {"notes": ["Without the coupling, the valence edge at A has three levels within 7.1 meV. With it, the second pair of levels there lies 5.3 meV lower than the first, and the third 22 meV lower. The closest fit to one threefold level has a split-off energy of 18 meV. That doesn't count as a value, since unrelated levels can fit so small an energy by chance.", "Without the coupling, the conduction edge at Γ has three levels within 2.8 meV. With it, the second pair of levels there lies 1.1 meV higher than the first, and the third 57 meV higher. That fits one threefold level which the crystal field has split, with a split-off energy of 57 meV, though the levels' orbitals weren't examined."]}, "run_times": {"this_property": ["r²SCAN+SOC single point with band energies (15 atoms, 4×4×4 k-mesh, with a search for the band edges over many further k-points): 10 s on 16 vCPUs (AMD EPYC)."]}}